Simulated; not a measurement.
{"formula": "Ti3AlC4", "space_group": "Pm-3m", "property": "a calculation that gave no result", "of": {"calculation": "a search for hops in a learned potential", "settings": {"ion": "Al", "by": "vacancy"}}, "method": {"name": "a search for hops in a learned potential, for the crystal as relaxed in r²SCAN", "program": "UPET 0.3.1, and the DFT code"}, "structure": {"cell": {"a": 4.314}, "sites": [["Ti", "3c", 0, 0.5, 0.5], ["Al", "1a", 0, 0, 0], ["C", "1b", 0.5, 0.5, 0.5], ["C", "3d", 0.5, 0, 0]], "relaxed_in": "r²SCAN", "starting_structure": "an ordered model of a disordered alloy, made by putting other elements into a structure from the Materials Project or the Crystallography Open Database and relaxing it with the learned potential PET-OMat"}, "ground_state": {"method": "r²SCAN", "program": "dft", "energy_above_hull_meV_per_atom": 233, "magnetic_order": "none"}, "notes_on_the_results": {"notes": ["No barrier is given for Al by vacancies, since the lowest path that was found between Al's own sites needs a hop of 4.31 Å, while Ti's lie 3.05 Å from them, so that a cycle of jumps through those, which isn't tried, may be lower. So DFT had no sound path to calculate. The search ran in the learned potential PET-MAD, in a supercell of 64 atoms that repeats every 8.6 Å, with the crystal's lattice held. The vacancy and its saddles were then relaxed again in a cell of 256 atoms (14.9 Å), whose energies are given. The vacancy can rest in several forms. The lowest turned up only along one of the paths, and is on a single site (1 atom of C has moved 2.9 Å). Another, which is 5.30 eV higher, is on a single site. Energies are counted from the vacancy's lowest form. The lowest hop is one of 4.31 Å along ⟨100⟩, with its saddle at 7.58 eV. Of 2 candidate hops, 1 was followed to a saddle. As the potential relaxes them, without DFT, the hops that it followed to a saddle cross the crystal in all three directions at 7.58 eV, which fails a check and may be far off. That figure doesn't count as a value. Every barrier, place, length and energy here, but the perfect crystal's, comes from structures that the learned potential relaxed and DFT didn't. Within one search, any second potential only recalculates the energies, with no atom moved, and its figures aren't given here."]}, "run_times": {"this_calculation": ["The learned potential PET-MAD, relaxations and nudged elastic bands for a vacancy's hops (63 atoms, at least 1 path, minima and saddles relaxed again with 255 atoms): 2.5 min on 16 vCPUs (Intel Xeon)."]}}